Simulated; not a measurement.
{"formula": "ScHf2Ni4Ge4", "space_group": "Immm", "property": "relaxed structure and formation energy", "method": {"name": "r²SCAN", "program": "dft", "known_error": "On alloys and other crystals with few anions or none in our tests, it missed measured formation enthalpies by 0.05 eV per atom and volumes by 1.5% on average. Its competing phases and elements may have used any of our builds. Put on one zero, their energies agreed within 0.13 meV per atom in nine of ten, but about one magnetic run in fifty ended in another state."}, "notes": ["A learned potential took the relaxation's first steps, and DFT finished it. No distortion of lower symmetry was looked for, except any that an order of spins or orbitals brings, so the crystal may be unstable against one.", "The values with spin–orbit coupling rest on a further run, with no atom moved. All the others leave it out.", "The hull is built from a list of measured and predicted phases of these elements, in the same method. Most of those were relaxed by a learned potential and then loosely by DFT, which in a few left the potential's cell as it was.", "In our tests the cohesive energies of 22 transition metals missed by 0.4 eV per atom on average, and a compound carries its elements' errors in proportion.", "The states at the Fermi level are averaged over about 0.1 eV.", "A label such as Ge1 counts that element's sites, in the structure's order.", "Our list of phases has no other structure of this formula, so none was compared."], "values": {"formation_energy_eV_per_atom": -0.728, "energy_above_hull_meV_per_atom": 0, "cohesive_energy_eV_per_atom": 5.35, "band_gap_eV": 0.0, "states_at_fermi_level_per_eV_per_atom": 0.54, "unenhanced_sommerfeld_coefficient_mJ_per_K2_per_mol_of_atoms": 1.26, "density_g_per_cm3": 9.47, "volume_Å3_per_atom": 14.79, "magnetic_order": "none", "formation_energy_with_spin_orbit_eV_per_atom": -0.728, "band_gap_with_spin_orbit_eV": 0.0, "states_at_fermi_level_with_spin_orbit_per_eV_per_atom": 0.54, "dimensions_of_bonding": 3, "is_polar": false, "nearest_neighbours_Å": {"Ni–Ge": 2.38, "Sc–Ge": 2.74, "Hf–Ni": 2.81}, "neighbours": {"Sc": "6 Ge (2 at 2.74 and 4 at 2.76 Å), 8 Ni at 3.28 Å and 4 Hf at 3.65 Å", "Hf": "6 Ni (2 at 2.81 and 4 at 2.83 Å), 6 Ge (2 at 2.82 and 4 at 2.86 Å), 1 Hf at 3.29 Å and 2 Sc at 3.65 Å [2 more Ge at 3.44 Å]", "Ni": "4 Ge (1 at 2.38 and 3 at 2.39 Å), 3 Ni (1 at 2.62 and 2 at 2.75 Å) and 3 Hf (1 at 2.81 and 2 at 2.83 Å)", "Ge1": "2 Ni at 2.38 Å, 1 Ge at 2.59 Å, 2 Sc at 2.76 Å and 4 Hf at 2.86 Å", "Ge2": "6 Ni at 2.39 Å, 1 Sc at 2.74 Å and 2 Hf at 2.82 Å"}, "shortest_distances_of_other_pairs_Å": {"Sc–Sc": 3.89}, "lowest_mixture_of_other_formulas": [{"formula": "HfNiGe", "space_group": "F-43m", "share_of_atoms": 0.545, "formation_energy_eV_per_atom": -0.802, "structure_is_by_analogy": true}, {"formula": "Sc3Ni4Ge4", "space_group": "Immm", "share_of_atoms": 0.333, "formation_energy_eV_per_atom": -0.764, "structure_is_from": "the Materials Project"}, {"formula": "NiGe", "space_group": "Pnma", "share_of_atoms": 0.121, "formation_energy_eV_per_atom": -0.263, "structure_is_from": "the Materials Project"}], "energy_above_that_mixture_meV_per_atom": -4}, "structure": {"cell": {"a": 3.889, "b": 6.511, "c": 12.847}, "sites": [["Sc", "2a", 0, 0, 0], ["Hf", "4j", 0.5, 0, 0.372], ["Ni", "8l", 0, 0.2991, 0.3217], ["Ge", "4h", 0, 0.1986, 0.5], ["Ge", "4i", 0, 0, 0.2134]], "relaxed_in": "r²SCAN", "before_relaxation": {"source": "a calculated one from the Open Quantum Materials Database", "space_group": "Immm", "cell": {"a": 3.912, "b": 6.559, "c": 12.948}, "sites": [["Sc", "2a", 0, 0, 0], ["Hf", "4j", 0.5, 0, 0.3724], ["Ni", "8l", 0, 0.299, 0.3223], ["Ge", "4h", 0, 0.1984, 0.5], ["Ge", "4i", 0, 0, 0.2137]]}}, "notes_on_the_results": {"notes": ["The formation energy is relative to hcp Sc (ferromagnetic in r²SCAN, unlike the real metal; the moments lower that metal by about 40 meV per Sc atom), hcp Hf, ferromagnetic fcc Ni and diamond Ge.", "The relaxed crystal is itself among the listed phases, one from OQMD.", "No lower state came from starting with parallel or opposed spins."]}, "run_times": {"relaxation_and_ground_state": ["The learned potential PET-OMat, first guess at the structure, which DFT may not use (11 atoms): 8 s on 4 vCPUs (Intel Xeon).", "r²SCAN single point, 8 runs (11 atoms): from 7 s (192 k-points, light settings) to 28 s (192 k-points, spin-polarised, light settings) on 4 vCPUs (AMD EPYC), summing to 2.0 min.", "r²SCAN single point, 3 runs (spin-polarised, light settings): from 11 s (11 atoms, 192 k-points) to 26 s (22 atoms, 96 k-points) on 16 vCPUs (AMD EPYC), summing to 60 s.", "r²SCAN relaxation (11 atoms, 240 k-points, 5 steps): 11 s on 16 vCPUs (AMD EPYC).", "r²SCAN single point with band energies (11 atoms, 288 k-points, bands at 210 k-points): 11 s on 16 vCPUs (AMD EPYC).", "r²SCAN single point with density of states (11 atoms, 135 k-points, 1,080-point k-mesh for the density of states): 11 s on 16 vCPUs (AMD EPYC).", "r²SCAN+SOC single point with density of states (11 atoms, 135 k-points, 1,080-point k-mesh for the density of states): 42 s on 16 vCPUs (AMD EPYC).", "Together these used 45 vCPU-minutes."]}}